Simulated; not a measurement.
{"formula": "NbPd6Te", "space_group": "P4/mmm", "property": "optical response and colour of a metal", "method": {"name": "r²SCAN", "program": "dft", "known_error": "In our tests on 21 metals, its reflectance near 633 nm missed the measured one by 4 percentage points in the median, but by 19 to 28 in copper, TiN and AuAl₂, and in an earlier test by 38 in VN."}, "notes": ["The spectrum is that of independent particles, without local fields or spin–orbit coupling. The free electrons' damping isn't calculated, but taken as 0.1 eV. The transitions between bands are smeared by 0.1 eV, and their lifetimes, which would smooth peaks and dips, are left out.", "A reflectance is a flat surface's at normal incidence, and the colour is that of its mirror reflection in daylight. They and ε are means over polarisations. The film is free-standing and has that mean ε, and the sunlight is AM1.5G. The sphere is far smaller than the wavelength, and a value for a range is a mean over photon energy. The dip is the lowest clear local minimum from 390 to 750 nm, and its place is only rough.", "The lowest plasmon is taken as the first energy at which ε₁ rises through zero with an ε₂ under 2, or under 5 if that zero is sharp. The strongest peak of energy loss can lie far higher. Over 8 eV ε₁ often grazes zero, so the plasmon can be many eV wide, and another zero could have counted. Its energy hasn't been tested against measurement."], "values": {"unscreened_plasma_energy_of_free_electrons_eV": 3.9, "polarisation_of_plasmon_and_onset": "none, as they are those of the mean ε", "lowest_plasmon_eV": 11.98, "interband_onset_eV": null, "reflectance_percent": {"450 nm": 56, "550 nm": 60, "633 nm": 58, "650 nm": 58}, "permittivity_at_633_nm": {"ε1": 3.6, "ε2": 29}, "dip_in_reflectance": {"wavelength_nm": 480, "reflectance_percent": 54}, "interband_ε2": {"0.5 eV": 62, "0.75 eV": 30, "1 eV": 26, "1.25 eV": 34, "1.5 eV": 35, "2 eV": 28, "3 eV": 20, "5 eV": 7.7}, "colour_CIELAB": {"L*": 81, "a*": 0, "b*": 3, "C*": 3}, "sunlight_absorbed_by_an_opaque_piece_percent": 41, "daylight_through_a_10_nm_film_percent": 16, "width_of_hyperbolic_range_eV": 0.0, "absorption_of_a_small_sphere_in_water_um2_per_um3": {"400 to 700 nm": 11, "700 to 1350 nm": 3.9}, "mean_interband_ε2_from_800_to_2500_nm": 34}, "structure": {"cell": {"a": 3.974, "c": 8.196}, "sites": [["Nb", "1a", 0, 0, 0], ["Pd", "1c", 0.5, 0.5, 0], ["Pd", "1d", 0.5, 0.5, 0.5], ["Pd", "4i", 0, 0.5, 0.2291], ["Te", "1b", 0, 0, 0.5]], "relaxed_in": "r²SCAN", "starting_structure": "a calculated one from the Alexandria database"}, "ground_state": {"method": "r²SCAN", "program": "dft", "energy_above_hull_meV_per_atom": 49, "magnetic_order": "none"}, "notes_on_the_results": {"notes": ["The mean ε₁ first rises through zero at 0.84 eV, but with an ε₂ of 29 that is too damped to count as a plasmon. The lowest zero that is sharp, or has little loss, is the plasmon at 11.98 eV.", "Up to 8 eV, the mean ε₂ of the transitions between bands has a local peak of 34 at 1.4 eV. It is already over 1 at 0.3 eV, the lowest energy that is looked at, so no onset is given. A clear window, in which it stays under 1 just above the plasmon, is looked for only where the plasmon lies under 5 eV.", "At 633 nm, depending on the polarisation, it reflects 59% across c and 55% along c, a contrast of 4 points.", "The absorption of a small sphere of it in water has no strong, clear peak between 0.5 and 5 eV, but rises to 69 μm² per μm³ by 5 eV. The sphere's plasmon needs ε₁ near −3.5 and a small ε₂.", "From 0.75 eV to 0.93 eV, ε₁ is negative for one polarisation and positive for another, and that is the widest of several such stretches. But to count as hyperbolic it has to be larger in size than ε₂ in both, and no such range is 0.05 eV wide. Within that stretch it comes nearest at 0.79 eV, where ε is −9.5 + 36i across c and 6.0 + 21i along c."]}, "run_times": {"this_property": ["r²SCAN single point with independent-particle optics (8 atoms, 486 k-points, 145 bands, k·p interpolation between the k-points): 2.3 min on 4 vCPUs (AMD EPYC)."]}}